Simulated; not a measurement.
{"series": "Ions by the loss of S from ReSₙ, in the gas", "what_changes": "the number of S ligands, n", "about": "These values are gathered from the members' own records, and the series may have further members that aren't given here. A pair of members is compared in the methods that have both. The methods disagree on it if two put it in opposite orders, each by more than any stated margin, and it's otherwise too close to tell if one is within that margin. Signs are counted likewise. A percentage is null where the mean size is within the margin. Agreement between methods doesn't show that they're right.", "quantities": [{"quantity": "the threshold at 0 K of dissociative attachment, with the electron on what is lost, in eV", "methods_and_checks": ["A threshold is the least energy that an electron has to bring for the parts at rest, with no barrier or resonance calculated, and a negative one means that the step gives out energy. Single points in PySCF, in a triple-zeta basis with diffuse functions (quadruple zeta for CCSD(T)), on ωB97X-D3(BJ) structures, with a shared spin–orbit shift and, unless the value is vertical, zero-point energy. A member may never have been made. Each ion has the lowest form that any start reached. Other isomers weren't searched for, and may lie lower. Thresholds of attachment aren't checked against measurements."], "members": [{"member": "e⁻ + ReS → Re + S⁻", "note": "The quartet of ReS lies too close to its sextet to be sure of its spin.", "ωB97M-V": 1.34, "PBE0-D3(BJ)": 2.04, "r²SCAN-D4": 2.4, "B2GP-PLYP-D3(BJ)": 1.77, "CCSD(T)": 1.56}, {"member": "e⁻ + ReS2 → ReS + S⁻", "note": "The quartet of ReS lies too close to its sextet to be sure of its spin.", "ωB97M-V": 2.87, "PBE0-D3(BJ)": 2.96, "r²SCAN-D4": 3.15, "B2GP-PLYP-D3(BJ)": 3.3, "CCSD(T)": 3.05}, {"member": "e⁻ + ReS3 → ReS2 + S⁻", "note": "In the reference determinant of B2GP-PLYP-D3(BJ), ReS3 is a mixture of spins (⟨S²⟩ is 0.91, against 0.75 for a pure doublet), which makes B2GP-PLYP-D3(BJ) less sure.", "ωB97M-V": 2.64, "PBE0-D3(BJ)": 2.83, "r²SCAN-D4": 3.02, "B2GP-PLYP-D3(BJ)": 3.25, "CCSD(T)": 2.9}], "agreement": {"margin": 0.05, "all methods": {"on_each_member's_sign": {"agree": 3, "disagree": 0}, "on_each_pair's_order": {"agree": 2, "disagree": 0, "too_close_to_tell": 1}}, "PBE0-D3(BJ) against ωB97M-V": {"on_each_member's_sign": {"agree": 3, "disagree": 0}, "on_each_pair's_order": {"agree": 3, "disagree": 0}, "mean_difference": 0.327, "mean_absolute_difference_as_percent_of_the_mean_size": 14.3, "mean_absolute_difference_in_changes_between_members_as_percent_of_their_mean_size": 39.9}, "r²SCAN-D4 against ωB97M-V": {"on_each_member's_sign": {"agree": 3, "disagree": 0}, "on_each_pair's_order": {"agree": 3, "disagree": 0}, "mean_difference": 0.573, "mean_absolute_difference_as_percent_of_the_mean_size": 25.1, "mean_absolute_difference_in_changes_between_members_as_percent_of_their_mean_size": 51.0}, "B2GP-PLYP-D3(BJ) against ωB97M-V": {"on_each_member's_sign": {"agree": 3, "disagree": 0}, "on_each_pair's_order": {"agree": 2, "disagree": 0, "too_close_to_tell": 1}, "mean_difference": 0.49, "mean_absolute_difference_as_percent_of_the_mean_size": 21.5, "mean_absolute_difference_in_changes_between_members_as_percent_of_their_mean_size": 11.8}, "CCSD(T) against ωB97M-V": {"on_each_member's_sign": {"agree": 3, "disagree": 0}, "on_each_pair's_order": {"agree": 3, "disagree": 0}, "mean_difference": 0.22, "mean_absolute_difference_as_percent_of_the_mean_size": 9.6, "mean_absolute_difference_in_changes_between_members_as_percent_of_their_mean_size": 5.2}}}, {"quantity": "the threshold at 0 K of dissociative ionisation, in eV", "methods_and_checks": ["A threshold is the least energy that an electron has to bring for the parts at rest, with no barrier or resonance calculated, and a negative one means that the step gives out energy. Single points in PySCF, in a triple-zeta basis with diffuse functions (quadruple zeta for CCSD(T)), on ωB97X-D3(BJ) structures, with a shared spin–orbit shift and, unless the value is vertical, zero-point energy. A member may never have been made. Each ion has the lowest form that any start reached. Other isomers weren't searched for, and may lie lower. The check that follows covers only the members that are marked as within it. On 16 measured thresholds of dissociative ionisation (of halomethanes, three hydrides and three carbonyls), ωB97M-V is off by a mean of 0.25 eV (2.1%), which passes the limit of 3% that was set beforehand, as do its trends."], "members": [{"member": "e⁻ + ReS → Re⁺ + S + 2 e⁻", "note": "The quartet of ReS lies too close to its sextet to be sure of its spin.", "ωB97M-V": 11.43, "PBE0-D3(BJ)": 11.62, "r²SCAN-D4": 11.88, "B2GP-PLYP-D3(BJ)": 11.61, "CCSD(T)": 11.29}, {"member": "e⁻ + ReS2 → ReS⁺ + S + 2 e⁻", "note": "CCSD(T) is unsure, since its triples move it by 0.64 eV for this value. In the reference determinant of B2GP-PLYP-D3(BJ), ReS⁺ is a mixture of spins (⟨S²⟩ is 6.52, against 6.00 for a pure quintet), which makes B2GP-PLYP-D3(BJ) less sure.", "ωB97M-V": 12.97, "PBE0-D3(BJ)": 13.05, "r²SCAN-D4": 13.34, "B2GP-PLYP-D3(BJ)": 13.4, "CCSD(T)": 13.01}, {"member": "e⁻ + ReS3 → ReS2⁺ + S + 2 e⁻", "note": "The methods disagree on the spin of ReS2⁺: the singlet is lower in B2GP-PLYP-D3(BJ), by up to 0.10 eV. The relaxed ReS2⁺ is taken as the triplet in every method. In the reference determinant of B2GP-PLYP-D3(BJ), ReS3 is a mixture of spins (⟨S²⟩ is 0.91, against 0.75 for a pure doublet), which makes B2GP-PLYP-D3(BJ) less sure. Its own record has more doubts.", "ωB97M-V": 13.25, "PBE0-D3(BJ)": 13.35, "r²SCAN-D4": 13.54, "B2GP-PLYP-D3(BJ)": 13.47, "CCSD(T)": 13.26}], "agreement": {"margin": 0.05, "all methods": {"on_each_member's_sign": {"agree": 3, "disagree": 0}, "on_each_pair's_order": {"agree": 3, "disagree": 0}}, "PBE0-D3(BJ) against ωB97M-V": {"on_each_member's_sign": {"agree": 3, "disagree": 0}, "on_each_pair's_order": {"agree": 3, "disagree": 0}, "mean_difference": 0.123, "mean_absolute_difference_as_percent_of_the_mean_size": 1.0, "mean_absolute_difference_in_changes_between_members_as_percent_of_their_mean_size": 6.0}, "r²SCAN-D4 against ωB97M-V": {"on_each_member's_sign": {"agree": 3, "disagree": 0}, "on_each_pair's_order": {"agree": 3, "disagree": 0}, "mean_difference": 0.37, "mean_absolute_difference_as_percent_of_the_mean_size": 2.9, "mean_absolute_difference_in_changes_between_members_as_percent_of_their_mean_size": 8.8}, "B2GP-PLYP-D3(BJ) against ωB97M-V": {"on_each_member's_sign": {"agree": 3, "disagree": 0}, "on_each_pair's_order": {"agree": 3, "disagree": 0}, "mean_difference": 0.277, "mean_absolute_difference_as_percent_of_the_mean_size": 2.2, "mean_absolute_difference_in_changes_between_members_as_percent_of_their_mean_size": 13.7}, "CCSD(T) against ωB97M-V": {"on_each_member's_sign": {"agree": 3, "disagree": 0}, "on_each_pair's_order": {"agree": 3, "disagree": 0}, "mean_difference": -0.03, "mean_absolute_difference_as_percent_of_the_mean_size": 0.5, "mean_absolute_difference_in_changes_between_members_as_percent_of_their_mean_size": 9.9}}}, {"quantity": "the threshold at 0 K of dissociative attachment, with the electron on what remains, in eV", "methods_and_checks": ["A threshold is the least energy that an electron has to bring for the parts at rest, with no barrier or resonance calculated, and a negative one means that the step gives out energy. Single points in PySCF, in a triple-zeta basis with diffuse functions (quadruple zeta for CCSD(T)), on ωB97X-D3(BJ) structures, with a shared spin–orbit shift and, unless the value is vertical, zero-point energy. A member may never have been made. Each ion has the lowest form that any start reached. Other isomers weren't searched for, and may lie lower. Thresholds of attachment aren't checked against measurements."], "members": [{"member": "e⁻ + ReS2 → ReS⁻ + S", "ωB97M-V": 2.7, "PBE0-D3(BJ)": 3.12, "r²SCAN-D4": 3.49, "B2GP-PLYP-D3(BJ)": 3.24, "CCSD(T)": 2.92}, {"member": "e⁻ + ReS3 → ReS2⁻ + S", "note": "ωB97M-V is 0.36 eV from CCSD(T) for this value, so the main value is unsure. In the reference determinant of B2GP-PLYP-D3(BJ), ReS3 is a mixture of spins (⟨S²⟩ is 0.91, against 0.75 for a pure doublet), which makes B2GP-PLYP-D3(BJ) less sure.", "ωB97M-V": 1.97, "PBE0-D3(BJ)": 2.44, "r²SCAN-D4": 2.84, "B2GP-PLYP-D3(BJ)": 2.68, "CCSD(T)": 2.33}], "agreement": {"margin": 0.05, "all methods": {"on_each_member's_sign": {"agree": 2, "disagree": 0}, "on_each_pair's_order": {"agree": 1, "disagree": 0}}, "PBE0-D3(BJ) against ωB97M-V": {"on_each_member's_sign": {"agree": 2, "disagree": 0}, "on_each_pair's_order": {"agree": 1, "disagree": 0}, "mean_difference": 0.445, "mean_absolute_difference_as_percent_of_the_mean_size": 19.1, "mean_absolute_difference_in_changes_between_members_as_percent_of_their_mean_size": 6.8}, "r²SCAN-D4 against ωB97M-V": {"on_each_member's_sign": {"agree": 2, "disagree": 0}, "on_each_pair's_order": {"agree": 1, "disagree": 0}, "mean_difference": 0.83, "mean_absolute_difference_as_percent_of_the_mean_size": 35.5, "mean_absolute_difference_in_changes_between_members_as_percent_of_their_mean_size": 11.0}, "B2GP-PLYP-D3(BJ) against ωB97M-V": {"on_each_member's_sign": {"agree": 2, "disagree": 0}, "on_each_pair's_order": {"agree": 1, "disagree": 0}, "mean_difference": 0.625, "mean_absolute_difference_as_percent_of_the_mean_size": 26.8, "mean_absolute_difference_in_changes_between_members_as_percent_of_their_mean_size": 23.3}, "CCSD(T) against ωB97M-V": {"on_each_member's_sign": {"agree": 2, "disagree": 0}, "on_each_pair's_order": {"agree": 1, "disagree": 0}, "mean_difference": 0.29, "mean_absolute_difference_as_percent_of_the_mean_size": 12.4, "mean_absolute_difference_in_changes_between_members_as_percent_of_their_mean_size": 19.2}}}]}